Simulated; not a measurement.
{"formula": "Li3UV2S6", "space_group": "C2/m", "property": "effective masses", "method": {"name": "r²SCAN without spin–orbit coupling or phonons, as the bare bands' conductivity masses, averaged over each edge's carriers at 300 K", "program": "The DFT code and BoltzTraP2 26.3.1"}, "notes": ["A carrier's mass is the harmonic mean over directions.", "The distance to the next band is the least at one k-point, among the states within 0.1 eV of the edge.", "A density-of-states mass is that of one band with both spins which would hold as many carriers.", "The moments are held in their order, which a real crystal may have lost at 300 K. Another order, even of nearly the same energy, can halve or double a heavy mass.", "In reality an actinide's 5f bands are much changed by spin–orbit coupling and by correlation, which are left out, so the figures for any edge that is made of them are only a rough guide.", "Coordinates of k are in the reciprocal axes of the conventional cell.", "The remaining notes are on the crystal's structure and ground state.", "A partly filled 5f shell has several states in r²SCAN, and a calculation can end in one that is up to 0.1 eV per atom above the lowest, with another gap and another ranking of the magnetic orders.", "The ground state's moments on uranium are the spins alone, without the orbital moments that spin–orbit coupling brings. The real moments on uranium, and their order, may be quite different, or they may vanish.", "r²SCAN puts the filled 5f levels of uranium too high and the empty ones too low, so the real gap may be much wider than r²SCAN's.", "r²SCAN can choose the wrong magnetic order, or give one to a crystal that really has none."], "caution": "Some of these results are doubtful; see the notes after them.", "values": {"electron_mass_mₑ": 3.6, "electron_masses_by_direction_mₑ": {"at 4° from a": 2.8, "along b": 3.5, "at 4° from the normal to the ab plane": 5.1}, "electron_density_of_states_mass_mₑ": 5.3, "effective_density_of_conduction_states_at_300_K_per_cm3": 3.1e+20, "conduction_bottom_at": "zone-boundary point k = (0.5, 0.5, 0)", "distance_to_the_next_conduction_band_of_its_spin_eV": 0.08, "distance_to_the_conduction_bottom_of_the_other_spin_eV": 0.61, "hole_mass_mₑ": 2.9, "hole_masses_by_direction_mₑ": {"along b": 2.3, "at 7° from the normal to the bc plane": 2.4, "at 7° from c": 6.3}, "hole_density_of_states_mass_mₑ": 4.3, "effective_density_of_valence_states_at_300_K_per_cm3": 2.3e+20, "valence_top_at": "near k = (0.01, 0.42, 0.48)", "distance_to_the_next_valence_band_of_its_spin_eV": 0.12, "distance_to_the_valence_top_of_the_other_spin_eV": 1.65}, "structure": {"cell": {"a": 6.315, "b": 10.937, "c": 6.471, "beta": 108.95}, "sites": [["Li", "2a", 0, 0, 0], ["Li", "4g", 0, 0.3328, 0], ["U", "2d", 0, 0.5, 0.5], ["V", "4h", 0, 0.1667, 0.5], ["S", "4i", 0.2278, 0, 0.7387], ["S", "8j", 0.2451, 0.1759, 0.2629]], "relaxed_in": "r²SCAN", "starting_structure": "a calculated one from the Alexandria database"}, "ground_state": {"method": "r²SCAN", "program": "dft", "energy_above_hull_meV_per_atom": 0, "magnetic_order": "ferromagnetic", "kind_of_order_is_decided_in_this_method": false}, "notes_on_the_results": {"notes": ["HSE06 puts the conduction bottom at zone-boundary point k = (0, 1, 0.5), so the electrons' masses may differ from these.", "The gap of these bands, 0.55 eV, is well under HSE06's, 1.36, so their edges may be other states than the real ones, or have other shapes.", "The real crystal may be a metal, without these band edges.", "The remaining notes are on the crystal's structure and ground state.", "The magnetic order is undecided, since the lowest states are too close to rank with confidence.", "The gap depends on the order: in r²SCAN and on the same k-points, another state, with opposed spins and no net moment, has a gap that is 0.09 eV wider."], "on_the_method": {"known_error": "We have no test on magnets or on bands as narrow as its electrons', whose masses depend strongly on the functional, and whose real carriers often hop as small polarons."}}, "run_times": {"this_property": ["r²SCAN single point with band energies, 6 runs (12 atoms, 192 k-points, spin-polarised): from 7 s (bands at 1 k-point) to 46 s (bands at 295 k-points) on 16 vCPUs, summing to 2.5 min.", "BoltzTraP2, band interpolation and Boltzmann transport (12 atoms, 8 bands, 603 irreducible k-points): 8 s on 4 vCPUs (Intel Xeon).", "Together these used 41 vCPU-minutes."]}}